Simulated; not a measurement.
{"formula": "FeRu3Si2", "space_group": "P4/mmm", "property": "plasma frequency and Fermi velocity", "method": {"name": "r²SCAN", "program": "The DFT code and BoltzTraP2 26.3.1", "known_error": "In our tests on 28 metals, its plasma frequencies missed the measured ones by 13% in the median and were mostly too high, most of all in the magnets Fe and FeSn, at 1.7 and 2.6 times the measured."}, "notes": ["BoltzTraP2 interpolated the bands from 867 irreducible k-points. The sums over the Fermi surface are at 300 K, without spin–orbit coupling. The plasma frequency is Drude's, unscreened. All electrons are taken to have one mean free path λ, which isn't calculated. Correlations that make electrons heavier are left out.", "These are the figures of the magnetic order that is given, and can change much with that order.", "The remaining notes are on the crystal's structure and ground state.", "r²SCAN puts the magnetic metals Cr, Fe and Co too low in energy beside many of their compounds, so one that has been made can seem unstable, most of all where that element is among its competing phases.", "r²SCAN can give a metal moments that are too large, or that the real one lacks, and can choose the wrong order."], "structure": {"cell": {"a": 2.929, "c": 8.822}, "sites": [["Fe", "1a", 0, 0, 0], ["Ru", "1d", 0.5, 0.5, 0.5], ["Ru", "2h", 0.5, 0.5, 0.1773], ["Si", "2g", 0, 0, 0.3315]], "relaxed_in": "r²SCAN", "starting_structure": "a calculated one from the Alexandria database"}, "values": {"plasma_frequency_eV": 4.69, "rms_fermi_velocity_1e5_m_per_s": 5.91, "resistivity_times_mean_free_path_1e-16_ohm_m2": 14.9, "lowest_plasma_frequency_eV": 1.94, "highest_plasma_frequency_eV": 5.57, "resistivity_times_mean_free_path_along_best_axis_1e-16_ohm_m2": 10.5, "resistivity_times_mean_free_path_along_worst_axis_1e-16_ohm_m2": 89.0}, "ground_state": {"method": "r²SCAN", "program": "dft", "energy_above_hull_meV_per_atom": 57, "magnetic_order": "antiferromagnetic"}, "notes_on_the_results": {"notes": ["The plasma frequency is 5.57 eV in the ab plane and 1.94 along c, with a root mean square of 4.69. On their own k-mesh, these sums have 0.30 states per eV and atom at the Fermi level.", "The resistivity times λ is 10.5 × 10⁻¹⁶ Ω m² in the ab plane and 89.0 along c, with a harmonic mean of 14.9."]}, "run_times": {"this_property": ["r²SCAN single point with band energies, 8 runs (12 atoms, 576 k-points, spin-polarised): from 17 s (bands at 63 k-points) to 39 s (bands at 320 k-points) on 16 vCPUs, summing to 4.0 min.", "BoltzTraP2, band interpolation and Boltzmann transport, 4 runs (12 atoms, 22 bands): from 10 s (63 irreducible k-points) to 17 s (156 irreducible k-points) on 4 vCPUs (AMD EPYC), summing to 54 s.", "Together these used 67 vCPU-minutes."]}}